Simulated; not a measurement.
{"formula": "BaCr10S16", "space_group": "P-1", "property": "a calculation that gave no result", "of": {"calculation": "a slab", "settings": {"faces": 3, "most_electrons": 3000, "hybrid_electrons": 1650, "states": true, "thickness": 12, "hybrid": true}, "face": "(0 3 4)", "cut": "2 of 2"}, "method": {"name": "a slab, for the crystal as relaxed in r²SCAN", "program": "dft"}, "notes": ["The remaining notes are on the crystal's structure and ground state.", "r²SCAN can choose the wrong magnetic order, or give one to a crystal that really has none."], "caution": "The crystal's structure or ground state is in some doubt; see the notes after the results.", "structure": {"cell": {"a": 6.909, "b": 9.1, "c": 9.274, "alpha": 71.96, "beta": 68.11, "gamma": 79.05}, "sites": [["Ba", "1a", 0, 0, 0], ["Cr", "1b", 0, 0, 0.5], ["Cr", "1f", 0.5, 0, 0.5], ["Cr", "2i", 0.1604, 0.3161, 0.5208], ["Cr", "2i", 0.1836, 0.5863, 0.8383], ["Cr", "2i", 0.3161, 0.4087, 0.1622], ["Cr", "2i", 0.3405, 0.6829, 0.4775], ["S", "2i", 0.0406, 0.5226, 0.6581], ["S", "2i", 0.1297, 0.8296, 0.325], ["S", "2i", 0.1585, 0.335, 0.0121], ["S", "2i", 0.2104, 0.8479, 0.6554], ["S", "2i", 0.2892, 0.1521, 0.3458], ["S", "2i", 0.338, 0.662, 0.9891], ["S", "2i", 0.3692, 0.1705, 0.675], ["S", "2i", 0.46, 0.4778, 0.3417]], "relaxed_in": "r²SCAN", "starting_structure": "a calculated one from the Materials Project"}, "ground_state": {"method": "r²SCAN", "program": "dft", "energy_above_hull_meV_per_atom": 0, "magnetic_order": "ferrimagnetic"}, "notes_on_the_results": {"notes": ["The slab of (0 3 4) gave no values. A run needed more time or memory than it was given.", "The remaining notes are on the crystal's structure and ground state.", "Its opposed Cr moments are equal, as in an antiferromagnet, and it counts as ferrimagnetic only because no symmetry relates their sites.", "In its magnetic order, a distortion shifts atoms by up to 0.06 Å, which is averaged out in the structure that is given.", "Without a U, the gap in r²SCAN of a compound with moments on an open d shell can be several times too narrow."]}, "run_times": {"this_calculation": ["The learned potential PET-OMat, first guess at the structure, which DFT may not use (27 atoms): 10 s on 4 vCPUs (AMD EPYC).", "The learned potential PET-OMat, screening and relaxations of candidate slabs, 7 runs: from 10 s (at most 96 atoms) to 3.3 min (at most 200 atoms, 1 face) on 16 vCPUs, summing to 12 min.", "r²SCAN single point, 26 runs (spin-polarised): from 20 s (27 atoms, 3×3×3 k-mesh) to 13 min (27 atoms, 480 k-points) on 16 vCPUs, summing to 91 min.", "r²SCAN single point, 2 runs (243 atoms, 3 k-points, spin-polarised, cell with vacuum): 7.2 to 7.3 min each on 32 vCPUs (AMD EPYC).", "r²SCAN single point, out of memory, 2 runs (243 atoms, 16 k-points, spin-polarised, cell with vacuum): 24 to 25 s each on 16 vCPUs (AMD EPYC).", "r²SCAN relaxation in a fixed cell, 2 runs (spin-polarised, cell with vacuum, 5 steps): 62 s (54 atoms, 6 k-points) and 3.2 min (81 atoms, 12 k-points) on 16 vCPUs (AMD EPYC).", "r²SCAN single point with band energies, 2 runs (spin-polarised): 18 s (27 atoms, 18 k-points, bands at 1 k-point) and 4.9 min (81 atoms, 20 k-points, bands at 17 k-points, cell with vacuum) on 16 vCPUs (AMD EPYC).", "HSE06 single point with band energies (27 atoms, 18 k-points, bands at 5 k-points, spin-polarised): 71 s on 32 vCPUs (AMD EPYC).", "HSE06 single point (54 atoms, 6 k-points, spin-polarised, cell with vacuum): 7.2 min on 16 vCPUs (AMD EPYC).", "Together these used 40 vCPU-hours."]}}